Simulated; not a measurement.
{"fragment": "CH3C(CH3)NCH", "formula": "C4H7N", "face": "CoSi₂(111)", "about": "Part of a network of reactions for the thermal atomic layer deposition of CoSi2 on itself. The slab was cut from the crystal at rev-vdW-DF2's lattice (a = 5.349 Å), and is 10.7 Å thick, with its lowest 50% of atoms held and Si outermost. In rev-vdW-DF2 it had the lowest surface energy of 18 endings of 9 low-index faces that aren't polar, each in its smallest cell, at chemical potentials midway between those of the film's equilibria with its two neighbouring solids. In rev-vdW-DF2's tests of this slab with Cl, CO and an adatom, a finer k-mesh than the energies' moved an energy of adsorption by up to 0.02 eV (1.6%), a wider cell (where the site was the same) by 0.01 eV (1.2%), and more held layers by 0.09 eV (7.5%), where the percentages are of those energies' mean size.", "method": "Plane-wave PAW DFT. rev-vdW-DF2 made the structures and vibrations, from starts that learned potentials proposed, and r²SCAN+rVV10, optB88-vdW and RPBE are single points on those structures. optB88-vdW is close kin to rev-vdW-DF2, so their agreement shows little, and RPBE has no dispersion, so it binds large fragments too weakly. A star marks what is adsorbed. Each fragment is alone in its cell on a clean face, where a film that grows is crowded and rough. Energies are electronic, with no zero-point energy unless they say so. The slab is Co36Si72, with its lowest 54 atoms held, in a cell of 1.12 nm² by 30 Å, with a dipole correction. Its k-mesh is 2×2 shifted for structures and 3×3 shifted for energies, which are extrapolated from a Gaussian smearing of 0.2 eV. Each energy had a search for lower electronic states. rev-vdW-DF2's also tested for a magnet, and the other methods have spin only where it found one. Free molecules and solids were relaxed in rev-vdW-DF2 too, in cells and meshes of their own, and each method has one cutoff for them and the slab. Atoms count as bonded within 1.22 times the sum of their covalent radii plus 0.1 Å, and hollows of different stacking aren't told apart. Wavenumbers are with the slab held still, so by the reduced mass the stretch of a bond to one of its atoms is too low, by up to about half where that atom is much the lighter.", "search": "The learned potential PET-MAD relaxed 112 starts, which were made by docking it at random sites. It then tried 96 changes to the lowest. Another learned potential relaxed 144 more starts. DFT relaxed 5 of the proposed structures.", "known_errors": ["Against 9 binding energies of H, O and small molecules on Ru, Rh and Ir, derived from measurements, the mean absolute error was 0.33 eV (29% of the mean size) in rev-vdW-DF2, 0.49 (43%) in r²SCAN+rVV10, 0.33 (29%) in optB88-vdW and 0.29 (25%) in RPBE. In rev-vdW-DF2, all of them were too strong. RPBE's error is mostly that of NH₃ and two alkanes, which it binds too weakly or not at all. In rev-vdW-DF2, 7 differences between them of over 0.2 eV (0.61 on average) were 25% off, and 100% had the right sign. So rev-vdW-DF2 missed our pass mark (0.2 eV and 25%, with differences under 50% off and 85% right in sign). Trends between faces are barely tested. No measured case had a halogen, a precursor or a large ligand, or was on Mo or a compound.", "A random 75 early fragments were searched again, about three times as hard and from another seed. In rev-vdW-DF2 that found a state over 0.1 eV lower (3% of a mean formation energy) in 6 of them, by at most 0.8 eV. The larger ones among them had had about 50 to 65 starts on PET-MAD, where later ones have 112."], "formation_energy_eV": {"reaction": "4 CH4(g) + NH3(g) → CH3C(CH3)NCH* + 6 H2(g)", "rev-vdW-DF2": 3.53, "r²SCAN+rVV10": 3.94, "optB88-vdW": 3.49, "RPBE": 4.98, "range": "1.49 eV, 37% of their mean size (0.45 eV without RPBE)", "signs": "agree"}, "in_rev-vdW-DF2": {"bonded": "C to 1 Co and 1 Si; N to 1 Si", "bonds_to_the_slab_Å": {"C1–Si(s)": [1.92], "C1–Co(s)": [2.02], "N3–Si(s)": [1.91]}, "own_bonds_Å": {"C1–N3": 1.44, "N3–C4": 1.31, "C4–C5": 1.49, "C4–C9": 1.49}, "bader_charge_e": -1.01, "bader_charges_e": {"C1": -0.47, "N3": -1.39, "C4": 0.59, "C5": 0.01, "C9": 0.02}, "work_function_eV": {"clean": 5.15, "with_it": 3.84}, "d_band_centre_of_the_bonded_atoms_when_clean_eV": -1.26, "largest_move_of_a_slab_atom_Å": 0.15, "poses_and_their_eV_above_it_on_the_structures_mesh": [["C to 1 Co and 1 Si; N to 1 Si", 0.0], ["C to 1 Si (×2); N to 1 Co", 0.33]], "structure_Å": "C1 0.00 0.00 1.19; H2 -0.36 0.74 1.93; N3 1.20 -0.68 1.63; C4 1.50 -0.95 2.87; C5 0.51 -0.69 3.96; H6 0.80 -1.20 4.88; H7 -0.49 -1.02 3.65; H8 0.44 0.39 4.17; C9 2.84 -1.51 3.19; H10 2.74 -2.39 3.84; H11 3.41 -1.78 2.29; H12 3.44 -0.76 3.76; Co(s) 0.44 0.48 -0.71; Si(s) -1.41 -0.76 0.13; Si(s) 2.27 -0.76 0.05"}, "run_times": ["a search for a fragment's poses with the learned potential PET-MAD (120 atoms): 1,260 s on 16 vCPUs (AMD EPYC).", "relaxations with a learned potential, and not DFT (120 atoms): 23 s on one shared H100.", "rev-vdW-DF2 relaxation of a slab, 6 runs (108 to 120 atoms): 32 to 649 s each on 16 vCPUs (AMD EPYC, Intel Xeon).", "rev-vdW-DF2 single point on a slab, with a search for lower electronic states, 3 runs (108 to 120 atoms): 27 to 418 s each on 16 vCPUs (AMD EPYC).", "r²SCAN+rVV10 single point on a slab, with a search for lower electronic states, 2 runs (108 to 120 atoms): 159 to 265 s each on 16 vCPUs (AMD EPYC).", "optB88-vdW single point on a slab, with a search for lower electronic states, 2 runs (108 to 120 atoms): 43 to 130 s each on 16 vCPUs (AMD EPYC).", "RPBE single point on a slab, with a search for lower electronic states, 2 runs (108 to 120 atoms): 38 to 74 s each on 16 vCPUs (AMD EPYC).", "rev-vdW-DF2 force constants of an adsorbate by finite differences in the DFT code, 2 runs (120 atoms): 790 to 830 s each on 16 vCPUs (AMD EPYC)."]}